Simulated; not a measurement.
{"fragment": "B2", "formula": "B2", "face": "Mo(321)", "about": "Part of a survey of atoms and small clusters of C, B, Si and P, some with N or O, which a precursor or co-reactant might leave in the thermal atomic layer deposition of Mo on itself. The slab was cut from the crystal at rev-vdW-DF2's lattice (a = 3.149 Å), and is 8.2 Å thick, with its lowest 45% of atoms held. It has narrow (110) terraces, between close-packed steps. In rev-vdW-DF2's tests of this slab with Cl, CO and an adatom, a finer k-mesh than the energies' moved an energy of adsorption by up to 0.02 eV (0.9%), a wider cell (where the site was the same) by 0.010 eV (0.5%), and more held layers by 0.007 eV (0.4%), where the percentages are of those energies' mean size.", "method": "Plane-wave PAW DFT. rev-vdW-DF2 made the structures and vibrations, from starts that learned potentials proposed, and r²SCAN+rVV10, optB88-vdW and RPBE are single points on those structures. optB88-vdW is close kin to rev-vdW-DF2, so their agreement shows little, and RPBE has no dispersion, so it binds large fragments too weakly. A star marks what is adsorbed. Each fragment is alone in its cell on a clean face, where a film that grows is crowded and rough. Energies are electronic, with no zero-point energy unless they say so. The slab is Mo66, with its lowest 30 atoms held, in a cell of 1.11 nm² by 22.5 Å, with a dipole correction. Its k-mesh is 2×2 shifted for structures and 3×3 for energies, which are extrapolated from a Gaussian smearing of 0.2 eV. Each energy had a search for lower electronic states. rev-vdW-DF2's also tested for a magnet, and the other methods have spin only where it found one. Free molecules and solids were relaxed in rev-vdW-DF2 too, in cells and meshes of their own, and each method has one cutoff for them and the slab. Atoms count as bonded within 1.22 times the sum of their covalent radii plus 0.1 Å, and hollows of different stacking aren't told apart. Wavenumbers are with the slab held still, so by the reduced mass the stretch of a bond to one of its atoms is too low, by up to about half where that atom is much the lighter.", "search": "The learned potential PET-MAD relaxed 40 starts, which were made by docking it at random sites. It then tried 16 changes to the lowest. Another learned potential relaxed 48 more starts. DFT relaxed 3 of the proposed structures.", "known_errors": ["Against 9 binding energies of H, O and small molecules on Ru, Rh and Ir, derived from measurements, the mean absolute error was 0.33 eV (29% of the mean size) in rev-vdW-DF2, 0.49 (43%) in r²SCAN+rVV10, 0.33 (29%) in optB88-vdW and 0.29 (25%) in RPBE. In rev-vdW-DF2, all of them were too strong. RPBE's error is mostly that of NH₃ and two alkanes, which it binds too weakly or not at all. In rev-vdW-DF2, 7 differences between them of over 0.2 eV (0.61 on average) were 25% off, and 100% had the right sign. So rev-vdW-DF2 missed our pass mark (0.2 eV and 25%, with differences under 50% off and 85% right in sign). Trends between faces are barely tested. No measured case had a halogen, a precursor or a large ligand, or was on Mo or a compound.", "No measured case had B, Si, P, a bare cluster or a C–C scission, and the error in an energy of formation grows with each atom.", "A random 75 early fragments were searched again, about three times as hard and from another seed. In rev-vdW-DF2 that found a state over 0.1 eV lower (3% of a mean formation energy) in 6 of them, by at most 0.8 eV. The larger ones among them had had about 50 to 65 starts on PET-MAD, where later ones have 112."], "formation_energy_eV": {"reaction": "2 BH3(g) → B2* + 3 H2(g)", "rev-vdW-DF2": -2.86, "r²SCAN+rVV10": -3.05, "optB88-vdW": -2.5, "RPBE": -2.42, "range": "0.63 eV, 23% of their mean size (0.55 eV without RPBE)", "signs": "agree"}, "formation_energy_per_atom_eV": {"rev-vdW-DF2": -1.43, "r²SCAN+rVV10": -1.53, "optB88-vdW": -1.25, "RPBE": -1.21}, "in_rev-vdW-DF2": {"bonded": "B to 6 Mo; B to 4 Mo", "bonds_to_the_slab_Å": {"B1–Mo(s)": [2.17, 2.39, 2.48, 2.72, 2.74, 2.81], "B2–Mo(s)": [2.18, 2.19, 2.29, 2.35]}, "own_bonds_Å": {"B1–B2": 1.75}, "bader_charge_e": -1.22, "bader_charges_e": {"B1": -0.57, "B2": -0.65}, "work_function_eV": {"clean": 4.45, "with_it": 4.6}, "d_band_centre_of_the_bonded_atoms_when_clean_eV": -0.2, "largest_move_of_a_slab_atom_Å": 0.29, "wavenumbers_cm-1": "216 259 457 502 555 678", "poses_and_their_eV_above_it_on_the_structures_mesh": [["B to 6 Mo; B to 4 Mo", 0.0], ["B to 3 Mo; B to 4 Mo", 0.22]], "structure_Å": "B1 0.00 0.00 0.28; B2 -1.39 1.05 0.23; Mo(s) -0.78 -0.07 -1.74; Mo(s) 1.25 -1.88 -1.38; Mo(s) 0.20 2.29 -0.63; Mo(s) 2.14 0.50 -0.65; Mo(s) -0.76 -2.61 0.02; Mo(s) -2.61 -0.76 0.07; Mo(s) -2.75 1.83 -1.45"}, "run_times": ["a search for a fragment's poses with the learned potential PET-MAD (68 atoms): 111 s on 16 vCPUs (Intel Xeon).", "relaxations with a learned potential, and not DFT (68 atoms): 6 s on one shared H100.", "rev-vdW-DF2 relaxation of a slab, 4 runs (66 to 68 atoms): 29 to 126 s each on 16 vCPUs (AMD EPYC, Intel Xeon).", "rev-vdW-DF2 single point on a slab, with a search for lower electronic states, 3 runs (66 to 68 atoms): 15 to 809 s each on 16 vCPUs (AMD EPYC, Intel Xeon).", "r²SCAN+rVV10 single point on a slab, with a search for lower electronic states, 2 runs (66 to 68 atoms): 109 to 489 s each on 16 vCPUs (AMD EPYC, Intel Xeon).", "optB88-vdW single point on a slab, with a search for lower electronic states, 2 runs (66 to 68 atoms): 31 to 201 s each on 16 vCPUs (AMD EPYC, Intel Xeon).", "RPBE single point on a slab, with a search for lower electronic states, 2 runs (66 to 68 atoms): 29 to 63 s each on 16 vCPUs (AMD EPYC, Intel Xeon).", "rev-vdW-DF2 force constants of an adsorbate by finite differences in the DFT code (68 atoms): 132 s on 16 vCPUs (AMD EPYC)."]}